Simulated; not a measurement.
{"formula": "Sr2NiFeO6", "space_group": "Fm-3m", "property": "magnetocrystalline anisotropy and orbital moments", "method": {"name": "r²SCAN with spin–orbit coupling, by second variation with a local stand-in for r²SCAN's exchange–correlation kernel in the spins' response", "program": "dft", "known_error": "On 20 ferromagnetic metals in our tests, given their measured structures and orders, it had the measured easy direction for 15 and the anisotropy constant within a factor of two for 10, but another order can reverse its sign."}, "notes": ["The finest k-mesh has 343 points, with 72 empty bands and a smearing of 0.1 eV.", "By its cubic symmetry the crystal has no anisotropy of second order.", "The remaining notes are on the crystal's structure and ground state.", "r²SCAN+U can choose the wrong magnetic order, or give one to a crystal that really has none."], "caution": "The crystal's structure or ground state is in some doubt; see the notes after the results.", "structure": {"cell": {"a": 7.653}, "sites": [["Sr", "8c", 0.25, 0.25, 0.25], ["Ni", "4a", 0, 0, 0], ["Fe", "4b", 0.5, 0.5, 0.5], ["O", "24e", 0.2528, 0, 0]], "relaxed_in": "r²SCAN+U (U = 2.4 eV on Ni and 2.5 eV on Fe)", "starting_structure": "a calculated one from the Alexandria database"}, "values": {"anisotropy_constant_MJ_per_m3": null}, "ground_state": {"method": "r²SCAN+U", "program": "dft", "energy_above_hull_meV_per_atom": 61, "magnetic_order": "ferromagnetic"}, "notes_on_the_results": {"notes": ["None of the figures below is given as a value, since it is an oxide or a halide that comes out as a metal, which is often false and then spoils the anisotropy.", "Spin–orbit coupling is added to the collinear state by second variation. In r²SCAN the spin moments within atomic spheres are Ni 0.91, Fe 2.85, O 0.04 μB. This calculation leaves out the U, so its moments and gap differ from the ground state's. The net spin moment gives μ₀M = 0.45 T.", "Orbital moments within atomic spheres, in second variation, with the spins along a, and positive where parallel to the atom's spin: Ni 0.049; Fe 0.007 μB.", "The remaining notes are on the crystal's structure and ground state.", "The crystal comes out as a metal with its U, which suits insulators: a U favours moments, and an order of charges or orbitals that would open a gap can be missed."]}, "run_times": {"this_property": ["r²SCAN single point with force-theorem magnetic anisotropy (10 atoms, 7×7×7 k-mesh, spin-polarised): 18 s on 4 vCPUs (AMD EPYC)."]}}